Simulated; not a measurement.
{"formula": "ScW5Mo6", "space_group": "Immm", "property": "optical response and colour of a metal", "method": {"name": "r²SCAN", "program": "dft", "known_error": "In our tests on 21 metals, its reflectance near 633 nm missed the measured one by 4 percentage points in the median, but by 19 to 28 in copper, TiN and AuAl₂, and in an earlier test by 38 in VN."}, "notes": ["The spectrum is that of independent particles, without local fields or spin–orbit coupling. The free electrons' damping isn't calculated, but taken as 0.1 eV. The transitions between bands are smeared by 0.1 eV, and their lifetimes, which would smooth peaks and dips, are left out.", "A reflectance is a flat surface's at normal incidence, and the colour is that of its mirror reflection in daylight. They and ε are means over polarisations. The film is free-standing and has that mean ε, and the sunlight is AM1.5G. The sphere is far smaller than the wavelength, and a value for a range is a mean over photon energy.", "The lowest plasmon is taken as the first energy at which ε₁ rises through zero with an ε₂ under 2, or under 5 if that zero is sharp. The strongest peak of energy loss can lie far higher. Over 8 eV ε₁ often grazes zero, so the plasmon can be many eV wide, and another zero could have counted. Its energy hasn't been tested against measurement."], "structure": {"cell": {"a": 4.491, "b": 6.347, "c": 13.446}, "sites": [["Sc", "2a", 0, 0, 0], ["W", "2d", 0.5, 0, 0.5], ["W", "4i", 0, 0, 0.3338], ["W", "4j", 0.5, 0, 0.167], ["Mo", "4h", 0, 0.2446, 0.5], ["Mo", "8l", 0, 0.253, 0.1695]], "relaxed_in": "r²SCAN", "starting_structure": "a calculated one from the Alexandria database"}, "values": {"unscreened_plasma_energy_of_free_electrons_eV": 6.19, "least_unscreened_plasma_energy_over_polarisations_eV": 6.08, "polarisation_of_plasmon_and_onset": "none, as they are those of the mean ε", "lowest_plasmon_eV": 15.26, "interband_onset_eV": null, "reflectance_percent": {"450 nm": 54, "550 nm": 55, "633 nm": 59, "650 nm": 60}, "permittivity_at_633_nm": {"ε1": -2.2, "ε2": 25}, "interband_ε2": {"0.5 eV": 66, "0.75 eV": 44, "1 eV": 37, "1.25 eV": 35, "1.5 eV": 33, "2 eV": 24, "3 eV": 22, "5 eV": 20}, "plasmonic_quality_−ε1/ε2_at_633_nm": 0.09, "colour_CIELAB": {"L*": 79, "a*": 2, "b*": 1, "C*": 2}, "sunlight_absorbed_by_an_opaque_piece_percent": 36, "daylight_through_a_10_nm_film_percent": 18, "width_of_hyperbolic_range_eV": 0.0, "absorption_of_a_small_sphere_in_water_um2_per_um3": {"400 to 700 nm": 11, "700 to 1350 nm": 4.0}, "mean_interband_ε2_from_800_to_2500_nm": 40}, "ground_state": {"method": "r²SCAN", "program": "dft", "energy_above_hull_meV_per_atom": 17, "magnetic_order": "none"}, "notes_on_the_results": {"notes": ["The free electrons' plasma energy is 6.19 eV (6.2 along a, 6.3 along b and 6.1 along c). The mean ε₁ first rises through zero at 2.09 eV, but with an ε₂ of 24 that is too damped to count as a plasmon. The lowest zero that is sharp, or has little loss, is the plasmon at 15.26 eV.", "The mean ε₂ of the transitions between bands is already over 1 at 0.3 eV, the lowest energy that is looked at, so no onset is given. A clear window, in which it stays under 1 just above the plasmon, is looked for only where the plasmon lies under 5 eV.", "The absorption of a small sphere of it in water has no strong, clear peak between 0.5 and 5 eV, but rises to 26 μm² per μm³ by 5 eV. The sphere's plasmon needs ε₁ near −3.5 and a small ε₂.", "From 3.53 eV to 4.30 eV, ε₁ is negative for one polarisation and positive for another, and that is the widest of several such stretches. But to count as hyperbolic it has to be larger in size than ε₂ in both, and no such range is 0.05 eV wide. Within that stretch it comes nearest at 3.80 eV, where ε is −0.63 + 21i along a, 0.87 + 21i along b and 0.43 + 21i along c."]}, "run_times": {"this_property": ["r²SCAN single point with independent-particle optics (12 atoms, 320 k-points, 160-point k-mesh for the optics, 202 bands, k·p interpolation between the k-points): 4.3 min on 4 vCPUs (AMD EPYC)."]}}